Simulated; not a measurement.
{"step": "H in the O vacancy → the vacancy + H on a nearby anion, in a cell of charge +1", "site": "a vacancy of O", "place": "1.8 Å into the amorphous HfO₂ from interface 1, amorphous InGaZn₄O₇ under amorphous HfO₂", "stack": "amorphous HfO₂ on amorphous InGaZn₄O₇", "series": ["the reactions of one O vacancy (at O238, a vacancy of O) in a stack of amorphous HfO₂ on amorphous InGaZn₄O₇, by the reagent", "the step H in the O vacancy → the vacancy + H on a nearby anion, in a cell of charge +1, at the O vacancy of amorphous HfO₂ in a stack of amorphous HfO₂ on amorphous InGaZn₄O₇, by its depth at interface 1, amorphous InGaZn₄O₇ under amorphous HfO₂"], "model": "The clean cell has 263 atoms and is 11.0 × 11.0 Å in the plane. It repeats 14 Å of amorphous InGaZn₄O₇ and 12 Å of amorphous HfO₂, with no vacuum. The periodic stack has 14 Å of amorphous InGaZn₄O₇ and 12 Å of amorphous HfO₂, with two abrupt interfaces and no hydrogen. Both glasses were melted and quenched together, with walls to keep their cations from mixing, on the learned potential NEP89, and then annealed on the learned potential PET-MAD, while a restraint kept the layers from polarising along the normal. This one was chosen from 10 that r²SCAN relaxed, by their energies, gaps, built-in fields and odd coordinations. r²SCAN aged it by keeping whichever of 560 local disturbances lowered it, and relaxed its atoms and its period at a fixed area. It is one model of many possible local structures.", "method": "Plane-wave PAW DFT in our DFT code, with waves that fade out about a cutoff of 510 eV and end at 561, the one k-point (¼, ¼, ¼) and 0.01 eV of Gaussian smearing. A model of springs sketched routes for this step, with its possible partners and the sides from which they meet. A learned potential followed those, and proposed 4 routes. The meta-GGA r²SCAN took a single point at each one's top, and relaxed the ends of each, with all atoms free in a fixed lattice. It ran a climbing-image nudged elastic band of five inner images on 2 of them, and the one with about the lowest top is given, with a preference for the named bonds and for low ends. The values in the screened hybrid HSE06 and the double range-separated hybrid HISS are single points on r²SCAN's structures. A charge's periodic images are removed by this study's own solution of Komsa and Pasquarello's model for layered dielectrics. A band edge is the bulk's in the same functional, lined up by the potential in its layer. Every functional's start, top and end were solved with a search for lower electronic states. This is one step at one site of one model, and another mechanism can be lower. The energies have no vibrations, tunnelling or temperature.", "known_errors": "Against 10 measured activation energies of H₂'s reaction with dangling bonds and of the H's loss, with zero-point terms, HSE06 was 0.35 eV off on average (16% of their size). That missed our marks, but beat predicting no change between like cases. The others' mean misses were: HISS 0.36 eV (17%), r²SCAN 0.39 eV (18%). At the Si and Ge of a channel, its barriers counted from H₂ in the gas were on average 0.33 eV too low (21%), and its energies to free an H atom 0.48 eV too high (18%). Some of the measured barriers count from H₂ dissolved in the oxide, which could move that first error by 0.1 eV (6%) either way. Those are all in Si, SiGe, SiC or SiO₂, and no other material's, passivant's or step's energy was checked. In 162 cases drawn at random, a wider search from another seed found a top over 0.1 eV lower in r²SCAN for 11, by up to 1.05 eV (65% of its barrier). In 124 cases, VASP's r²SCAN barrier on the same structures differed by 0.01 eV on average (0.9%).", "notes": ["In r²SCAN an atom over 5 Å away moves by over 0.4 Å between the ends, so the energies may include a change in the stack itself.", "The hybrids' values are single points on r²SCAN's path.", "In HSE06, HISS and r²SCAN the top has an electron in the stack's own bands, or on atoms further from the site. Its energy then may depend on this thin cell, so no barrier or reaction energy uses it.", "In HSE06, HISS and r²SCAN the end has two electrons in the stack's own bands, or on atoms further from the site. Its energy then may depend on this thin cell, so no barrier or reaction energy uses it."], "conventions": "The reaction energy is the end's less the start's. Each is this route's own local minimum, with the reactants or the products side by side, and their lowest form can lie well under it. Atoms keep their numbers in the clean stack, but for added ones and the site's own H, which follow those, and z runs across the layers. Each near atom is given in one periodic image, so a bond may cross the cell's edge. An IAO charge is an atom's charge in our DFT code's intrinsic atomic orbitals. This thin cell's gap is wider than the bulk's, so it can hold a carrier on atoms that it would leave in a thick layer.", "bonds_in_r²SCAN": {"broken": ["Ga9–O241", "Zn37–O210", "O131–Hf162", "Hf145–H264", "Hf157–O250", "Hf168–H264", "Hf170–H264"], "formed": ["O131–Hf145", "O136–Hf164", "O139–H264", "Hf158–O210", "Hf168–O210", "Hf172–O250"]}, "paths": {"r²SCAN": {"note": "These energies are of the electronic state that the band followed. With the atoms unmoved, the search for lower states lowered the top by 0.15 eV. Only the start, top and end were searched.", "distance_along_it_angstrom": [0.0, 2.17, 3.98, 6.08, 7.59, 9.28, 11.04], "uncorrected_energy_eV": [0.0, 0.19, 0.49, 0.5, 2.08, -0.15, -0.41], "lengths_angstrom": {"Ga9–O241": [2.25, 2.24, 2.28, 2.38, 2.42, 2.54, 2.67], "Zn37–O210": [2.15, 3.23, 2.37, 2.01, 2.15, 2.59, 3.15], "O131–Hf145": [3.54, 4.01, 3.85, 3.73, 3.67, 3.37, 2.26], "O131–Hf162": [2.6, 2.19, 2.19, 2.28, 2.32, 2.95, 3.9], "O136–Hf164": [3.1, 3.27, 3.16, 3.06, 2.85, 2.88, 2.7], "O139–H264": [2.64, 2.54, 2.32, 2.23, 1.32, 0.97, 0.97], "Hf145–H264": [2.09, 1.92, 2.13, 3.48, 2.75, 2.85, 2.8], "Hf157–O250": [2.27, 3.1, 3.9, 4.23, 4.05, 3.75, 3.25], "Hf158–O210": [3.25, 2.33, 3.03, 3.45, 3.28, 2.87, 2.51], "Hf168–O210": [3.8, 2.65, 3.03, 3.73, 3.5, 3.4, 2.59], "Hf168–H264": [2.07, 1.94, 1.91, 1.99, 2.33, 3.04, 2.94], "Hf170–H264": [2.28, 3.28, 4.23, 5.08, 4.37, 4.47, 4.29], "Hf172–O250": [3.25, 3.18, 3.1, 3.18, 3.1, 2.97, 2.81]}}}, "hydrogen's_vibrations_in_r²SCAN": {"moving_atoms_with_all_others_held": ["H264"], "harmonic_modes_per_cm": {"start": [791, 996, 1489], "top": ["1421i", 902, 981], "end": [712, 964, 3446]}, "zero_point_energy_to_add_eV": {"barrier": {"H": -0.086, "D": -0.061}, "reverse_barrier": {"H": -0.201, "D": -0.142}, "reaction_energy": {"H": 0.114, "D": 0.081}}}, "electrons_in_HSE06": {"gap of amorphous InGaZn₄O₇, eV": 2.47, "start": {"iao_charges": {"H264": -0.32, "Hf168": 1.47, "Hf145": 1.49, "Hf170": 1.54, "O139": -0.82}}, "top": {"iao_charges": {"H264": 0.04, "Hf168": 1.47, "Hf145": 1.55, "Hf170": 1.54, "O139": -0.74}, "hirshfeld_spins": {"O139": 0.23, "H264": 0.17, "Hf168": 0.12, "Hf175": 0.11}}, "end": {"iao_charges": {"H264": 0.38, "Hf168": 1.55, "Hf145": 1.55, "Hf170": 1.54, "O139": -0.76}}}, "ends_in_r²SCAN": {"start": [{"atom": "H264", "bonds_angstrom": {"Hf168": 2.068, "Hf145": 2.094, "Hf170": 2.284}, "bond_angles_degrees": [107.3, 108.5, 135.6]}, {"atom": "Hf168", "bonds_angstrom": {"O250": 2.021, "O77": 2.031, "H264": 2.068, "O131": 2.112, "O254": 2.139, "O139": 2.19, "O218": 2.564}}, {"atom": "Hf145", "bonds_angstrom": {"O78": 1.981, "O71": 1.99, "O236": 2.032, "H264": 2.094, "O225": 2.127, "O201": 2.282}}, {"atom": "Hf170", "bonds_angstrom": {"O239": 2.044, "O262": 2.047, "O250": 2.099, "O225": 2.163, "O234": 2.215, "O245": 2.255, "H264": 2.284}}, {"atom": "O139", "bonds_angstrom": {"Hf172": 2.086, "Hf158": 2.124, "Hf168": 2.19}, "bond_angles_degrees": [103.7, 119.7, 123.8]}], "end": [{"atom": "H264", "bonds_angstrom": {"O139": 0.974}}, {"atom": "Hf168", "bonds_angstrom": {"O250": 1.994, "O77": 2.04, "O254": 2.059, "O131": 2.114, "O218": 2.327, "O139": 2.35, "O210": 2.588}}, {"atom": "Hf145", "bonds_angstrom": {"O78": 1.984, "O71": 2.041, "O236": 2.059, "O225": 2.148, "O201": 2.235, "O131": 2.265}}, {"atom": "Hf170", "bonds_angstrom": {"O250": 1.995, "O239": 2.017, "O262": 2.066, "O225": 2.095, "O234": 2.166, "O245": 2.274}}, {"atom": "O139", "bonds_angstrom": {"H264": 0.974, "Hf158": 2.206, "Hf172": 2.226, "Hf168": 2.35}, "bond_angles_degrees": [91.9, 94.5, 110.4, 113.5, 118.2, 130.6]}]}, "near_atoms_in_r²SCAN_angstrom": {"start": {"H264": [-2.35, 0.38, -0.7], "O139": [-0.38, 0.1, 1.04], "Hf168": [-1.83, -1.36, 0.29], "Hf158": [1.32, -1.09, 1.52], "O195": [2.21, -0.09, -0.18], "Hf175": [1.48, -0.72, -2.0], "O250": [-3.31, -0.4, 1.27], "O236": [0.35, 0.91, -2.37], "O77": [-0.4, -2.39, 1.31], "Hf145": [-1.32, 1.88, -1.73], "O71": [-0.86, 2.57, 0.08], "O131": [-1.22, -1.66, -1.71], "Hf172": [-1.03, 1.72, 2.18], "O210": [1.37, -2.56, -1.37], "O115": [-1.95, 0.25, 3.38], "O194": [1.04, -1.36, 3.53], "O200": [0.34, 1.28, 3.75], "O201": [-2.43, 0.69, -3.33], "Ga6": [-2.33, -1.16, -3.09], "O136": [-0.36, -4.45, -0.29], "O218": [-3.02, -2.95, 1.91], "O251": [0.56, 3.3, 2.17], "O254": [-3.06, -2.91, -0.53], "O225": [-3.34, 2.39, -1.33], "Hf170": [-4.04, 1.39, 0.46], "Hf164": [-1.23, -3.79, 2.61], "Hf162": [-1.87, -4.18, -1.56], "Zn37": [1.45, -3.54, -3.28], "Hf157": [-3.38, -1.35, 3.33], "Zn46": [-4.18, 1.65, -2.97], "O245": [-5.49, 0.37, -0.94], "O241": [4.91, 4.8, -2.24], "Ga9": [-5.44, 4.53, -4.38]}, "top, those over 0.1 Å from the start": {"H264": [0.0, 0.0, 0.0], "O139": [0.19, 0.49, 1.21], "Hf168": [-1.72, -1.56, 0.13], "Hf158": [1.51, -1.1, 1.56], "O195": [2.45, -0.2, -0.18], "Hf175": [1.42, -0.68, -1.9], "O250": [-2.51, 0.28, -0.03], "O77": [-0.29, -2.17, 1.43], "Hf145": [-1.33, 1.77, -1.62], "O71": [-0.86, 2.69, 0.14], "O131": [-1.34, -1.89, -1.89], "O115": [-1.9, 0.1, 3.06], "O194": [1.15, -1.37, 3.57], "O201": [-2.47, 0.64, -3.23], "Ga6": [-2.45, -1.22, -3.19], "O136": [-0.59, -4.19, -0.19], "O218": [-2.87, -2.59, 1.78], "O251": [0.73, 3.49, 2.39], "O254": [-3.16, -2.89, -0.61], "Hf170": [-4.02, 1.63, 0.46], "Hf164": [-1.13, -3.75, 2.57], "Hf162": [-1.93, -4.12, -1.69], "Hf157": [-3.33, -1.44, 3.55], "O241": [4.83, 4.83, -2.16]}, "end, those over 0.1 Å from the start": {"H264": [0.17, 0.92, 0.32], "O139": [-0.09, 0.23, 0.97], "Hf168": [-1.57, -1.45, 0.26], "Hf158": [1.54, -1.17, 1.46], "O195": [2.31, 0.0, -0.18], "Hf175": [1.39, -0.58, -1.93], "O250": [-2.81, 0.04, 0.71], "O236": [0.58, 1.18, -2.36], "O77": [-0.27, -2.22, 1.62], "Hf145": [-1.33, 1.77, -1.88], "O71": [-0.9, 2.46, -0.01], "O131": [-1.35, -0.48, -1.61], "Hf172": [-1.15, 1.72, 2.24], "O210": [0.73, -2.09, -0.73], "O115": [-1.87, 0.1, 3.25], "O194": [1.23, -1.35, 3.53], "O201": [-2.54, 0.85, -3.52], "Ga6": [-2.42, -0.98, -3.09], "O136": [-0.62, -4.3, 0.0], "O218": [-2.84, -2.69, 1.77], "O251": [0.48, 3.22, 2.09], "O254": [-2.83, -2.72, -0.75], "Hf170": [-4.07, 1.58, 0.46], "Hf162": [-1.92, -4.34, -1.54], "Zn37": [1.43, -3.57, -3.42], "Hf157": [-3.34, -1.41, 3.56], "Zn46": [-4.25, 1.74, -3.06], "O245": [-5.54, 0.5, -0.9], "O241": [4.79, 5.0, -2.04], "Ga9": [-5.42, 4.58, -4.56]}}, "other_routes_in_r²SCAN": ["Its top lies 0.18 eV over the given one's.", "Its end relaxed to the start's bonds, or most of the way."], "run_times": ["r²SCAN relaxation in our DFT code (263 atoms): 108 s on 16 vCPUs (AMD EPYC).", "r²SCAN single point with a search for lower states in our DFT code, 4 runs (263 atoms): 173 to 966 s each on 32 vCPUs (AMD EPYC, Intel Xeon).", "sketches of the reaction's routes from a model of springs: 5 s on 2 vCPUs (AMD EPYC).", "searches for saddles and their ends with a learned potential, and not DFT (263 atoms): 98 s on one shared H100.", "r²SCAN single point in our DFT code, 4 runs (263 atoms): 97 to 135 s each on 16 vCPUs (AMD EPYC, Intel Xeon).", "r²SCAN relaxation of a reaction's end in our DFT code, 8 runs (263 atoms): 187 to 643 s each on 16 vCPUs (AMD EPYC).", "r²SCAN elastic band in our DFT code, 2 runs (263 atoms): 1,546 to 1,879 s each on 32 vCPUs (AMD EPYC).", "HSE06 single point with a search for lower states in our DFT code, 4 runs (263 atoms): 60 to 123 s each on one H200.", "HISS single point with a search for lower states in our DFT code, 3 runs (263 atoms): 78 to 109 s each on one H200.", "HISS single point with a search for lower states in our DFT code (263 atoms): 161 s on one H100.", "r²SCAN displacements of hydrogen in our DFT code, 3 runs (263 atoms): 324 to 438 s each on 16 vCPUs (AMD EPYC)."]}